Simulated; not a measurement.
{"formula": "In3Sn", "space_group": "Fm-3m", "property": "relaxed structure and formation energy", "method": {"name": "r²SCAN", "program": "dft", "known_error": "On alloys and other crystals with few anions or none in our tests, it missed measured formation enthalpies by 0.05 eV per atom and volumes by 1.5% on average. Its competing phases and elements may have used any of our builds. Put on one zero, their energies agreed within 0.13 meV per atom in nine of ten, but about one magnetic run in fifty ended in another state."}, "notes": ["A learned potential took the relaxation's first steps, and DFT finished it. No distortion of lower symmetry was looked for, except any that an order of spins or orbitals brings, so the crystal may be unstable against one.", "The hull is built from a list of measured and predicted phases of these elements, in the same method. Most of those were relaxed by a learned potential and then loosely by DFT, which in a few left the potential's cell as it was.", "The states at the Fermi level are averaged over about 0.1 eV.", "A label such as In1 counts that element's sites, in the structure's order.", "The formation energy is relative to tetragonal In and grey Sn.", "r²SCAN puts grey tin, the reference for Sn, about 0.1 eV per atom too far below white tin, the metal (against the real difference in Mehl et al., arXiv:2010.07168). So a metal's formation energy can be about 0.1 eV too high for each Sn atom, as our fit to measured intermetallics also finds, with a wide scatter. That changes its energy above the hull only where elemental Sn is a competing phase."], "structure": {"cell": {"a": 7.553}, "sites": [["In", "4a", 0, 0, 0], ["In", "8c", 0.25, 0.25, 0.25], ["Sn", "4b", 0.5, 0.5, 0.5]], "relaxed_in": "r²SCAN", "before_relaxation": {"source": "a calculated one from the Alexandria database", "space_group": "Fm-3m", "cell": {"a": 7.583}, "sites": [["In", "4a", 0, 0, 0], ["In", "8c", 0.25, 0.25, 0.25], ["Sn", "4b", 0.5, 0.5, 0.5]]}}, "values": {"formation_energy_eV_per_atom": 0.074, "energy_above_hull_meV_per_atom": 89, "cohesive_energy_eV_per_atom": 2.54, "band_gap_eV": 0.0, "states_at_fermi_level_per_eV_per_atom": 0.43, "unenhanced_sommerfeld_coefficient_mJ_per_K2_per_mol_of_atoms": 1.02, "density_g_per_cm3": 7.14, "volume_Å3_per_atom": 26.93, "magnetic_order": "none", "formation_energy_with_spin_orbit_eV_per_atom": 0.075, "band_gap_with_spin_orbit_eV": 0.0, "states_at_fermi_level_with_spin_orbit_per_eV_per_atom": null, "dimensions_of_bonding": 3, "is_polar": false, "nearest_neighbours_Å": {"In–In": 3.27, "In–Sn": 3.27}, "neighbours": {"In1": "8 In at 3.27 Å [cube]", "In2": "4 Sn at 3.27 Å and 4 In at 3.27 Å", "Sn": "8 In at 3.27 Å [cube]"}, "lowest_mixture_of_other_formulas": [{"formula": "In", "space_group": "Cmce", "share_of_atoms": 0.75, "formation_energy_eV_per_atom": -0.019, "lies_below_the_elements_reference": true, "structure_is_by_analogy": true}, {"formula": "Sn", "share_of_atoms": 0.25}], "energy_above_that_mixture_meV_per_atom": 89}, "measured": ["Measured on In3Sn (I4/mmm): band gap 0 eV (a metal, no gap)."], "notes_on_the_results": {"notes": ["The values with spin–orbit coupling rest on a further run, with no atom moved. All the others leave it out. Its states at the Fermi level have no value with spin–orbit coupling, since the further runs, on their own k-points, don't agree well enough with the ground state.", "Another structure of this formula, one from the Materials Project in space group C2/m, lies 11 meV per atom below the crystal. That structure has a formation energy of 0.063 eV per atom and 26.5 Å³ per atom, and is listed with 4 atoms in its primitive cell. On its own mesh of k-points, that structure's gap is zero in r²SCAN.", "No lower state came from starting with parallel or opposed spins."]}, "run_times": {"relaxation_and_ground_state": ["The learned potential PET-MAD, first guess at the structure, which DFT may not use (4 atoms): 14 s on 4 vCPUs (AMD EPYC).", "r²SCAN single point, 8 runs: from 5 s (4 atoms, 7×7×7 k-mesh, light settings) to 23 s (8 atoms, 256 k-points, spin-polarised, light settings) on 4 vCPUs (Intel Xeon), summing to 79 s.", "r²SCAN relaxation, 3 runs (4 atoms): from 6 s (7×7×7 k-mesh, 4 steps) to 20 s (2,000 k-points, 4 steps) on 4 vCPUs (Intel Xeon), summing to 33 s.", "r²SCAN single point with band energies (4 atoms, 432 k-points, bands at 72 k-points): 9 s on 4 vCPUs (Intel Xeon).", "r²SCAN single point with density of states (4 atoms, 11×11×11 k-mesh): 16 s on 4 vCPUs (Intel Xeon).", "r²SCAN+SOC single point with density of states (4 atoms, 11×11×11 k-mesh): 7 s on 16 vCPUs (AMD EPYC).", "Together these used 12 vCPU-minutes."]}}